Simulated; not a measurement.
{"formula": "LiCa2PdN", "space_group": "P4/mmm", "property": "relaxed structure and formation energy", "method": {"name": "r²SCAN", "program": "dft", "known_error": "On compounds other than oxides and halides in our tests, it missed measured formation enthalpies by 0.06 eV per atom and volumes by 1.6% on average. Its competing phases and elements may have used any of our builds. Put on one zero, their energies agreed within 0.13 meV per atom in nine of ten, but about one magnetic run in fifty ended in another state."}, "notes": ["A learned potential took the relaxation's first steps, and DFT finished it. No distortion of lower symmetry was looked for, except any that an order of spins or orbitals brings, so the crystal may be unstable against one.", "The hull is built from a list of measured and predicted phases of these elements, in the same method. Most of those were relaxed by a learned potential and then loosely by DFT, which in a few left the potential's cell as it was.", "In our tests the cohesive energies of 22 transition metals missed by 0.4 eV per atom on average, and a compound carries its elements' errors in proportion.", "The formation energy is relative to bcc Li, fcc Ca, fcc Pd (ferromagnetic in r²SCAN, unlike the real metal; the moments lower that metal by about 10 meV per Pd atom) and N₂ molecules.", "Our list of phases has no other structure of this formula, so none was compared."], "caution": "Some of these results are doubtful; see the notes after them.", "values": {"formation_energy_eV_per_atom": -0.674, "energy_above_hull_meV_per_atom": 71, "cohesive_energy_eV_per_atom": 3.6, "band_gap_eV": 0.0, "states_at_fermi_level_per_eV_per_atom": 0.017, "unenhanced_sommerfeld_coefficient_mJ_per_K2_per_mol_of_atoms": 0.04, "density_g_per_cm3": 3.77, "volume_Å3_per_atom": 18.3, "magnetic_order": "none", "dimensions_of_bonding": 3, "is_polar": false, "nearest_neighbours_Å": {"Li–N": 1.96, "Ca–N": 2.42, "Ca–Pd": 3.11}, "neighbours": {"Li": "2 N at 1.96 Å (180° apart), 8 Ca at 3.11 Å and 4 Pd at 3.42 Å", "Ca": "2 N at 2.42 Å (180° apart), 4 Li at 3.11 Å and 4 Pd at 3.11 Å", "Pd": "8 Ca at 3.11 Å and 4 Li at 3.42 Å", "N": "2 Li at 1.96 Å (180° apart) and 4 Ca at 2.42 Å [NLi₂Ca₄ octahedron]"}, "shortest_distances_of_other_pairs_Å": {"Ca–Ca": 3.42, "Li–Li": 3.92, "Pd–Pd": 3.92}, "lowest_mixture_of_other_formulas": [{"formula": "LiCaN", "space_group": "Pnma", "share_of_atoms": 0.4, "formation_energy_eV_per_atom": -0.776, "structure_is_from": "the Materials Project"}, {"formula": "LiCa2Pd3", "space_group": "R-3m", "share_of_atoms": 0.4, "formation_energy_eV_per_atom": -0.64, "structure_is_from": "Alexandria"}, {"formula": "Ca2N", "space_group": "R-3m", "share_of_atoms": 0.2, "formation_energy_eV_per_atom": -0.897, "structure_is_from": "the Materials Project"}], "energy_above_that_mixture_meV_per_atom": 71}, "structure": {"cell": {"a": 4.833, "c": 3.917}, "sites": [["Li", "1a", 0, 0, 0], ["Ca", "2e", 0, 0.5, 0.5], ["Pd", "1c", 0.5, 0.5, 0], ["N", "1b", 0, 0, 0.5]], "relaxed_in": "r²SCAN", "before_relaxation": {"source": "a calculated one from the Alexandria database", "space_group": "P4/mmm", "cell": {"a": 4.867, "c": 3.963}, "sites": [["Li", "1a", 0, 0, 0], ["Ca", "2e", 0, 0.5, 0.5], ["Pd", "1c", 0.5, 0.5, 0], ["N", "1b", 0, 0, 0.5]]}}, "notes_on_the_results": {"notes": ["The states at the Fermi level are averaged over about 0.1 eV. The mesh of k-points doesn't resolve so few, so they and the Sommerfeld coefficient are only rough.", "No moments survive from a start with parallel spins.", "It has no gap, as the valence and conduction bands overlap, by at least 0.14 eV.", "Its bands, in r²SCAN, touch or overlap only slightly, and that functional can close a real gap."]}, "run_times": {"relaxation_and_ground_state": ["The learned potential PET-MAD, first guess at the structure, which DFT may not use (5 atoms): 18 s on 4 vCPUs (AMD EPYC).", "r²SCAN single point, 4 runs (5 atoms): from 4 s (350 k-points, light settings) to 17 s (900 k-points) on 4 vCPUs (Intel Xeon), summing to 41 s.", "r²SCAN relaxation (5 atoms, 384 k-points, 4 steps): 9 s on 4 vCPUs (Intel Xeon).", "r²SCAN single point with band energies, 3 runs (5 atoms, 250 k-points): from 5 s (bands at 24 k-points) to 9 s (bands at 140 k-points) on 4 vCPUs (Intel Xeon), summing to 20 s.", "r²SCAN single point with band energies (5 atoms, 250 k-points, bands at 705 k-points): 10 s on 16 vCPUs (Intel Xeon).", "Together these used 8.5 vCPU-minutes."]}}